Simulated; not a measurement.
{"formula": "C5H16CrN2O4", "space_group": "P-1", "property": "electric field gradients and quadrupole couplings", "method": {"name": "r²SCAN+rVV10", "program": "dft", "known_error": "In our tests on 74 crystals, 83 quadrupole couplings of various elements lay typically 10% from the measured ones, and within 25% four times in five, though small ones can be far off."}, "notes": ["The gradients are for atoms at rest. Vzz is the tensor's principal value of largest size. A coupling is the size of eQVzz/h, for the isotope's tabulated quadrupole moment Q (Stone, IAEA, INDC(NDS)-0833, 2021). A site's number counts its element's sites in the structure's order.", "Our tests had no ²H, and no ¹⁴N in a molecule. Where water or a CH₃, NH₃ or NH₄ group turns, a measured coupling is an average, and can be far smaller.", "The remaining notes are on the crystal's structure and ground state.", "In a crystal of molecules, the gap in r²SCAN+rVV10 was typically 35 to 45% narrower than by G₀W₀ in our tests."], "values": {"sites": {"N1": {"Vzz_1e21_V_per_m2": 2.63, "asymmetry": 0.07, "Vzz_axis": "towards a neighbouring C", "isotope": "14N", "quadrupole_coupling_size_MHz": 1.3, "highest_NQR_line_MHz": 0.996}, "N2": {"Vzz_1e21_V_per_m2": 2.83, "asymmetry": 0.2, "Vzz_axis": "towards a neighbouring C", "isotope": "14N", "quadrupole_coupling_size_MHz": 1.4, "highest_NQR_line_MHz": 1.12}, "H1": {"Vzz_1e21_V_per_m2": 2.72, "asymmetry": 0.03, "isotope": "2H", "quadrupole_coupling_size_MHz": 0.188, "highest_NQR_line_MHz": 0.142}, "H2": {"Vzz_1e21_V_per_m2": 2.37, "asymmetry": 0.03, "isotope": "2H", "quadrupole_coupling_size_MHz": 0.163, "highest_NQR_line_MHz": 0.124}, "H3": {"Vzz_1e21_V_per_m2": 2.51, "asymmetry": 0.04, "isotope": "2H", "quadrupole_coupling_size_MHz": 0.174, "highest_NQR_line_MHz": 0.132}, "H4": {"Vzz_1e21_V_per_m2": 2.44, "asymmetry": 0.04, "isotope": "2H", "quadrupole_coupling_size_MHz": 0.168, "highest_NQR_line_MHz": 0.128}, "H5": {"Vzz_1e21_V_per_m2": 2.81, "asymmetry": 0.04, "isotope": "2H", "quadrupole_coupling_size_MHz": 0.194, "highest_NQR_line_MHz": 0.148}, "H6": {"Vzz_1e21_V_per_m2": 2.31, "asymmetry": 0.06, "isotope": "2H", "quadrupole_coupling_size_MHz": 0.159, "highest_NQR_line_MHz": 0.122}, "H7": {"Vzz_1e21_V_per_m2": 2.43, "asymmetry": 0.04, "isotope": "2H", "quadrupole_coupling_size_MHz": 0.168, "highest_NQR_line_MHz": 0.128}, "H8": {"Vzz_1e21_V_per_m2": 2.42, "asymmetry": 0.06, "isotope": "2H", "quadrupole_coupling_size_MHz": 0.167, "highest_NQR_line_MHz": 0.128}, "H9": {"Vzz_1e21_V_per_m2": 2.72, "asymmetry": 0.03, "isotope": "2H", "quadrupole_coupling_size_MHz": 0.188, "highest_NQR_line_MHz": 0.142}, "H10": {"Vzz_1e21_V_per_m2": 2.69, "asymmetry": 0.09, "isotope": "2H", "quadrupole_coupling_size_MHz": 0.186, "highest_NQR_line_MHz": 0.143}, "H11": {"Vzz_1e21_V_per_m2": 2.6, "asymmetry": 0.08, "isotope": "2H", "quadrupole_coupling_size_MHz": 0.18, "highest_NQR_line_MHz": 0.138}, "H12": {"Vzz_1e21_V_per_m2": 2.7, "asymmetry": 0.04, "isotope": "2H", "quadrupole_coupling_size_MHz": 0.187, "highest_NQR_line_MHz": 0.142}, "H13": {"Vzz_1e21_V_per_m2": 2.71, "asymmetry": 0.04, "isotope": "2H", "quadrupole_coupling_size_MHz": 0.187, "highest_NQR_line_MHz": 0.142}, "H14": {"Vzz_1e21_V_per_m2": 2.71, "asymmetry": 0.08, "isotope": "2H", "quadrupole_coupling_size_MHz": 0.187, "highest_NQR_line_MHz": 0.144}, "H15": {"Vzz_1e21_V_per_m2": 2.63, "asymmetry": 0.09, "isotope": "2H", "quadrupole_coupling_size_MHz": 0.182, "highest_NQR_line_MHz": 0.14}, "H16": {"Vzz_1e21_V_per_m2": 2.71, "asymmetry": 0.03, "isotope": "2H", "quadrupole_coupling_size_MHz": 0.188, "highest_NQR_line_MHz": 0.142}, "Cr": {"Vzz_1e21_V_per_m2": 0.62, "asymmetry": 0.59, "isotope": "53Cr", "quadrupole_coupling_size_MHz": 2.26, "highest_NQR_line_MHz": 1.19}, "C1": {"Vzz_1e21_V_per_m2": -0.34, "asymmetry": 0.68}, "C2": {"Vzz_1e21_V_per_m2": 0.77, "asymmetry": 0.38}, "C3": {"Vzz_1e21_V_per_m2": 3.55, "asymmetry": 0.26}, "C4": {"Vzz_1e21_V_per_m2": 3.67, "asymmetry": 0.23}, "C5": {"Vzz_1e21_V_per_m2": 0.6, "asymmetry": 0.17}, "O1": {"Vzz_1e21_V_per_m2": 3.55, "asymmetry": 0.59, "isotope": "17O", "quadrupole_coupling_size_MHz": 2.2, "highest_NQR_line_MHz": 0.623}, "O2": {"Vzz_1e21_V_per_m2": 2.14, "asymmetry": 0.67, "isotope": "17O", "quadrupole_coupling_size_MHz": 1.32, "highest_NQR_line_MHz": 0.369}, "O3": {"Vzz_1e21_V_per_m2": 3.65, "asymmetry": 0.53, "isotope": "17O", "quadrupole_coupling_size_MHz": 2.26, "highest_NQR_line_MHz": 0.646}, "O4": {"Vzz_1e21_V_per_m2": 2.75, "asymmetry": 0.58, "isotope": "17O", "quadrupole_coupling_size_MHz": 1.7, "highest_NQR_line_MHz": 0.482}}}, "structure": {"cell": {"a": 5.617, "b": 9.031, "c": 9.488, "alpha": 110.02, "beta": 103.26, "gamma": 92.88}, "sites": [["N", "2i", 0.0421, 0.0476, 0.3391], ["N", "2i", 0.1214, 0.4944, 0.8384], ["H", "2i", 0.0093, 0.8519, 1.0027], ["H", "2i", 0.059, 0.0526, 0.661], ["H", "2i", 0.0663, 0.5211, 0.1687], ["H", "2i", 0.1271, 0.1169, 0.4548], ["H", "2i", 0.1174, 0.4026, 0.4888], ["H", "2i", 0.1594, 0.3878, 0.7641], ["H", "2i", 0.1777, 0.0061, 0.2825], ["H", "2i", 0.2172, 0.5116, 0.9519], ["H", "2i", 0.234, 0.3101, 0.0945], ["H", "2i", 0.2398, 0.9501, 0.8475], ["H", "2i", 0.25, 0.822, 0.6614], ["H", "2i", 0.2602, 0.1318, 0.1295], ["H", "2i", 0.2637, 0.49, 0.3833], ["H", "2i", 0.2949, 0.5925, 0.7103], ["H", "2i", 0.3412, 0.7135, 0.9079], ["H", "2i", 0.3568, 0.3168, 0.4125], ["Cr", "2i", 0.4541, 0.7691, 0.2755], ["C", "2i", 0.0055, 0.2736, 0.2397], ["C", "2i", 0.1295, 0.2119, 0.1067], ["C", "2i", 0.1277, 0.8648, 0.7366], ["C", "2i", 0.2039, 0.6347, 0.8038], ["C", "2i", 0.1966, 0.3772, 0.3896], ["O", "2i", 0.2384, 0.2117, 0.6576], ["O", "2i", 0.3256, 0.7996, 0.4162], ["O", "2i", 0.3569, 0.585, 0.1482], ["O", "2i", 0.3823, 0.8973, 0.1918]], "relaxed_in": "r²SCAN+rVV10", "starting_structure": "a measured one from the Crystallography Open Database"}, "ground_state": {"method": "r²SCAN+rVV10", "program": "dft", "energy_above_hull_meV_per_atom": 122, "magnetic_order": "none"}, "notes_on_the_results": {"notes": ["By Löwdin's projections, N1's p orbital along the axis of Vzz holds 1.26 electrons, and the two across it 1.42 each on average; N2's p orbital along the axis of Vzz holds 1.26 electrons, and the two across it 1.42 each on average. These counts move charge from anions to cations, so they compare only between sites with like neighbours, and to about 0.03 electron. In our tests an imbalance of under 0.2 electron followed the gradient poorly.", "The remaining notes are on the crystal's structure and ground state.", "Its volume ends 5% smaller than in the measured structure from which it began. The calculation leaves out thermal and zero-point expansion."]}, "run_times": {"this_property": ["r²SCAN+rVV10 single point with electric field gradients (56 atoms, 96 k-points): 28 s on 16 vCPUs (Intel Xeon).", "r²SCAN+rVV10 single point (56 atoms, 96 k-points): 46 s on 16 vCPUs (Intel Xeon).", "Together these used 20 vCPU-minutes."]}}